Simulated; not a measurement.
{"what": "the F 1s, In 3d, Al 2p and O 1s XPS lines at a defect", "defect": "a vacancy of O", "passivant": "F", "place": "1.2 Å into the amorphous Al₂O₃ from interface 1, bixbyite In₂O₃(001) under amorphous Al₂O₃", "stack": "amorphous Al₂O₃ on bixbyite In₂O₃(001)", "model": "The clean cell has 230 atoms and is 10.2 × 10.2 Å in the plane. It repeats 15 Å of bixbyite In₂O₃ and 12 Å of amorphous Al₂O₃, with no vacuum. The periodic stack has 15 Å of bixbyite In₂O₃(001), at its own lattice, and 12 Å of amorphous Al₂O₃, with two abrupt interfaces and no hydrogen. The glass was melted and quenched between the crystal's faces, with springs to keep the crystal whole, on the learned potential NEP89, and then annealed on the learned potential PET-MAD, while a restraint kept the layers from polarising along the normal. This one was chosen from 8 that r²SCAN relaxed, by their energies, gaps, built-in fields and odd coordinations. r²SCAN aged it by keeping whichever of 140 local disturbances lowered it, and relaxed its atoms and its period. It is one model of many possible local structures. The disorder of so small a cell leaves a built-in field of about 0.5 V/nm in the film, in HSE06, which shifts its levels with depth.", "method": "XPS binding energies by ΔSCF in VASP 6.6.1, with plane waves to 420 eV and PAW potentials, in the screened hybrid HSE06, the meta-GGA r²SCAN and the GGA PBEsol, each self-consistent. A binding energy is the total energy with one core electron taken from one atom, less the ground state's, with the atoms held. The valence electrons relax about the hole. The hole is spherical and has no spin, and the other core electrons are frozen, so there are no multiplets, spin–orbit splittings, satellites or widths. The structures were relaxed beforehand in our DFT code's HSE06. The runs have the one k-point (¼, ¼, ¼). The electron leaves the cell, and the hole's periodic images are removed by this study's own solution of Komsa and Pasquarello's model, with the layers' calculated optical permittivities. That leaves a lone hole at its nearest interface, with the thick layer on each side going on for ever, and with any layer of under 8.5 Å between them as it is. No layer has free carriers. The defect has the lowest form that a search found near its site, from starts that were built by rule or proposed by learned potentials. It's named as it was built, and its bonds show what it became. Only a few of the added and near atoms have a hole. Most near ones were picked for a bond to an added atom or for the largest change of their potential in our DFT code, so they aren't typical. Each charge has the spin that a search for lower electronic states found in our DFT code, and keeps it with the hole. Of the charges that stayed at the defect, those given are up to three that HSE06 has lowest as the Fermi level crosses the upper half of the gap of bixbyite In₂O₃, with the one at its top, and the neutral one of a bare O vacancy. None under −4 was tried, and those over +4 only for some impurities and added protons. The defect's own images are removed by that model too, with static permittivities, and its cell is lined up with the clean stack at the far atoms. The PAW files are Al_GW, F, In_d and O. VASP's warning from BRMIX comes once, as a charged cell's run starts from neutral atoms' densities, and is harmless there. Where mixing didn't settle, a run went on by direct minimisation, and any error from FEXCP is that first try's.", "known_errors": "Against measurements, this study's HSE06 values (r²SCAN's at metals) were off on average by 0.32 eV (28.4%) in 55 shifts of atoms at interfaces or defects (with the right sign in 50 of the 51 of 0.3 eV or more), 0.33 eV (12.1%) in 16 shifts between layers (with the right sign in 16 of the 16 of 0.3 eV or more) and 0.42 eV (42% of a typical shift of 1 eV) in 38 lines counted from another element's or from a metal's Fermi level. Our marks are 25% with nine right signs in ten for each of the first two groups, and 0.5 eV for the third. By those, the first misses. Without GeO₂'s values, whose miss led us to change Ge's PAW file, the first group was 0.29 eV (26.6%) off, and the first misses. 49 more measured values have no calculated one. A measured peak's assignment to a bonding is itself often inferred, and some were measured on another shell, as Ga's and Ge's 3d. Of the shifts in the first two groups, In's 2 were 0.20 eV (41%) off, too small; O's 12 were 0.50 eV (32.1%) off. As a test of the frozen core, HSE06's shifts between gas molecules were set against all-electron ΔSCF in PySCF: F 1s was, on average over 9 shifts, 0.05 eV (3%) off, mostly too large; In 3d was, in one shift, within 0.01 eV (1%); Al 2p was, on average over 2 shifts, 0.15 eV (12%) off; O 1s was, on average over 15 shifts, 0.02 eV (1%) off. In r²SCAN, a cell of twice the area moved six shifts in three clean stacks by up to 0.04 eV (4% of a shift of 1 eV), and a 4 × 4 mesh of k-points by up to 0.01. A shift between two layers includes this model's interface dipole. Its error can only be judged from the band offsets, which have the functional's own error too. Over this study's defects the size checks average 0.02, 0.03 and 0.07 eV at charges 0, ±1 and ±2 (about 9, 3 and 6% of the initial-state changes), though far-reaching forms have none. At ±3 and ±4, where few have one, the correction for the defect's images averages 0.4 eV (25%). No higher charge has one, so those are the least sure. ", "conventions": "A shift is positive where the binding energy is higher, and counts from a layer's mean line in the clean stack: In 3d and O 1s from that of the bixbyite In₂O₃ and Al 2p from that of the amorphous Al₂O₃. A mean line is that of the layer's regular inner atoms, with their mean initial state and the mean screening of up to three of them. A shift's initial-state part is that of the core's Kohn–Sham level in the ground state, and its final-state part is the rest, which comes from how the hole is screened. Each binding energy is calculated as a difference from the same line in a gas, and put on an absolute scale by the measured F 1s at 694.23 eV in HF (as given in Huang, J. Chem. Theory Comput., 20, 7990, 2024), Al 2p at 79.33 eV in Al(C₅H₇O₂)₃ (as given in Schaaf, Lawrence Berkeley Laboratory preprint LBL-4176, 1975, on an old scale that is probably about 0.2 eV low) and O 1s at 539.9 eV in H₂O (as given in Huang, J. Chem. Theory Comput., 20, 7990, 2024). A shift uses no measured value. The valence edge of bixbyite In₂O₃ is its bulk's, at the layer's middle in the clean stack, in each functional's own bands, and a crystal's includes spin–orbit coupling. Its distance from this cell's last filled level is our DFT code's, with r²SCAN's for PBEsol. A measurement from the Fermi level is higher by that level's height over the edge. An IAO charge is an atom's charge in our DFT code's intrinsic atomic orbitals, in HSE06, without the hole. Atoms keep their numbers in the clean stack. A depth counts from the plane that divides two layers, which an interface's own atoms can lie on either side of. Interface 1 is bixbyite In₂O₃(001) under amorphous Al₂O₃. Interface 2 is bixbyite In₂O₃(001) over amorphous Al₂O₃. Added atoms follow the last. A change is an atom's binding energy with the defect, less its own in the clean stack. Places in Å count from the defect's centre, with z across the layers.", "mean_lines_of_the_clean_stack": [{"line": "In 3d", "layer": "bixbyite In₂O₃", "inner_atoms": 32, "of_which_a_hole_counts_in_the_mean": 3, "shift_eV": "the zero", "In 3d binding energy from the valence edge of bixbyite In₂O₃, less that of gaseous InCl₃ from the vacuum, eV": {"HSE06": -11.67, "r²SCAN": -11.04, "PBEsol": -10.78}, "standard_deviation_of_their_initial_state_shifts_in_PBEsol_eV": 0.08, "slope_of_the_layer's_initial_state_shifts_along_z_in_PBEsol_eV_per_nm": -0.09, "part of the line that is screening by the other layers, in the continuum model, eV": 0.03}, {"line": "O 1s", "layer": "bixbyite In₂O₃", "inner_atoms": 36, "of_which_a_hole_counts_in_the_mean": 3, "shift_eV": "the zero", "O 1s binding energy from the valence edge of bixbyite In₂O₃, eV": {"HSE06": 527.18, "r²SCAN": 527.84, "PBEsol": 528.2}, "standard_deviation_of_their_initial_state_shifts_in_PBEsol_eV": 0.05, "slope_of_the_layer's_initial_state_shifts_along_z_in_PBEsol_eV_per_nm": -0.09, "part of the line that is screening by the other layers, in the continuum model, eV": 0.02}, {"line": "Al 2p", "layer": "amorphous Al₂O₃", "inner_atoms": 26, "of_which_a_hole_counts_in_the_mean": 3, "shift_eV": "the zero", "Al 2p binding energy from the valence edge of bixbyite In₂O₃, eV": {"HSE06": 71.86, "r²SCAN": 72.52, "PBEsol": 72.75}, "standard_deviation_of_their_initial_state_shifts_in_PBEsol_eV": 0.36, "slope_of_the_layer's_initial_state_shifts_along_z_in_PBEsol_eV_per_nm": -0.27, "part of the line that is screening by the other layers, in the continuum model, eV": -0.06}, {"line": "O 1s", "layer": "amorphous Al₂O₃", "inner_atoms": 31, "of_which_a_hole_counts_in_the_mean": 3, "shift_eV": {"HSE06": 1.03, "r²SCAN": 1.11, "PBEsol": 1.05}, "O 1s binding energy from the valence edge of bixbyite In₂O₃, eV": {"HSE06": 528.22, "r²SCAN": 528.95, "PBEsol": 529.25}, "standard_deviation_of_their_initial_state_shifts_in_PBEsol_eV": 0.43, "slope_of_the_layer's_initial_state_shifts_along_z_in_PBEsol_eV_per_nm": -0.27, "part of the line that is screening by the other layers, in the continuum model, eV": -0.06}], "the_same_atoms_in_the_clean_stack": [{"atom": "In48", "place": "0.7 Å into the bixbyite In₂O₃ from interface 1", "bonds_angstrom": {"O172": 2.104, "O100": 2.113, "O114": 2.169, "O97": 2.179, "O206": 2.282, "O193": 2.379}, "iao_charge": 1.26, "In 3d shift, eV": {"HSE06": 0.12, "r²SCAN": 0.13, "PBEsol": 0.13}, "parts_of_PBEsol's_shift_eV": {"initial_state": 0.03, "final_state": 0.1}}, {"atom": "Al147", "place": "1.7 Å into the amorphous Al₂O₃ from interface 1", "bonds_angstrom": {"O193": 1.761, "O120": 1.819, "O119": 1.832, "O178": 1.95, "O114": 1.978}, "iao_charge": 1.31, "Al 2p shift, eV": {"HSE06": -0.21, "r²SCAN": -0.21, "PBEsol": -0.22}, "parts_of_PBEsol's_shift_eV": {"initial_state": -0.15, "final_state": -0.07}}, {"atom": "O172", "place": "at interface 1", "bonds_angstrom": {"Al151": 1.77, "In48": 2.104, "In44": 2.153}, "bond_angles_degrees": [95, 121, 131], "iao_charge": -0.87, "O 1s shift, eV": {"HSE06": 0.04, "r²SCAN": 0.07, "PBEsol": 0.04}, "parts_of_PBEsol's_shift_eV": {"initial_state": -0.56, "final_state": 0.6}}], "with_the_defect": [{"charge": "+1", "net_spin_moment_mu_B": 0, "Fermi levels at which our DFT code's HSE06 has it lowest of the charges that stayed at the defect, in eV over the valence edge of bixbyite In₂O₃ where that layer comes nearest, in a gap of 2.6 eV": [0.0, 2.6], "place": "1.4 Å into the amorphous Al₂O₃ from interface 1", "new_bonds_angstrom": {"Al147–F231": 1.73, "Al151–O227": 1.83}, "atoms_with_a_hole": [{"atom": "F231", "which": "added", "place": "1.4 Å into the amorphous Al₂O₃ from interface 1", "bonds_angstrom": {"Al147": 1.732}, "iao_charge": -0.54, "F 1s binding energy from the valence edge of bixbyite In₂O₃, eV": {"HSE06": 682.69, "r²SCAN": 683.47, "PBEsol": 683.54}}, {"atom": "In48", "which": "2.7 Å from the defect's centre", "place": "0.8 Å into the bixbyite In₂O₃ from interface 1", "bonds_angstrom": {"O172": 2.084, "O100": 2.099, "O97": 2.143, "O114": 2.19, "O206": 2.262}, "iao_charge": 1.28, "In 3d shift, eV": {"HSE06": 0.8, "r²SCAN": 0.77, "PBEsol": 0.71}, "parts_of_PBEsol's_shift_eV": {"initial_state": 0.6, "final_state": 0.11}, "change_eV": {"HSE06": 0.68, "r²SCAN": 0.64, "PBEsol": 0.58}, "parts_of_PBEsol's_change_eV": {"initial_state": 0.58, "final_state": 0.0}}, {"atom": "Al147", "which": "bonded to the added F", "place": "1.7 Å into the amorphous Al₂O₃ from interface 1", "bonds_angstrom": {"F231": 1.732, "O119": 1.796, "O120": 1.801, "O178": 1.904, "O114": 1.958}, "iao_charge": 1.36, "Al 2p shift, eV": {"HSE06": 0.43, "r²SCAN": 0.42, "PBEsol": 0.34}, "parts_of_PBEsol's_shift_eV": {"initial_state": 0.33, "final_state": 0.01}, "change_eV": {"HSE06": 0.65, "r²SCAN": 0.63, "PBEsol": 0.56}, "parts_of_PBEsol's_change_eV": {"initial_state": 0.48, "final_state": 0.08}}, {"atom": "O172", "which": "3.1 Å from the defect's centre", "place": "0.1 Å into the bixbyite In₂O₃ from interface 1", "bonds_angstrom": {"Al151": 1.744, "In48": 2.084, "In44": 2.196}, "bond_angles_degrees": [97, 118, 130], "iao_charge": -0.86, "O 1s shift, eV": {"HSE06": 0.81, "r²SCAN": 0.82, "PBEsol": 0.71}, "parts_of_PBEsol's_shift_eV": {"initial_state": 0.07, "final_state": 0.64}, "change_eV": {"HSE06": 0.77, "r²SCAN": 0.74, "PBEsol": 0.67}, "parts_of_PBEsol's_change_eV": {"initial_state": 0.63, "final_state": 0.04}}], "near_atoms_angstrom": {"F231": [0.0, 0.0, 0.0], "Al147": [-1.52, 0.74, 0.39], "O114": [-2.21, -0.04, -1.27], "In48": [-0.74, -1.43, -2.13], "O178": [-0.93, 1.38, 2.08], "O190": [2.49, -0.17, -1.16], "Al151": [2.13, -1.75, -0.56], "Al138": [0.81, 1.77, 2.18], "O120": [-2.71, -0.37, 1.16], "O119": [-1.79, 2.47, 0.01], "O188": [1.27, 2.69, 0.75], "O172": [0.88, -2.56, -1.46], "O115": [2.31, -1.77, 1.16], "O194": [0.46, 2.8, -1.56], "In45": [1.58, 1.3, -2.53], "O110": [1.63, 0.35, 2.96], "O97": [0.29, -0.15, -3.5]}, "PBEsol's initial-state changes of the near atoms' lines, with no hole, eV": {"Al147 2p": 0.48, "O114 1s": 0.51, "In48 3d": 0.58, "O178 1s": 0.28, "O190 1s": 0.43, "Al151 2p": 0.55, "Al138 2p": 0.25, "O120 1s": 0.4, "O119 1s": 0.3, "O188 1s": 0.21, "O172 1s": 0.63, "O115 1s": 0.28, "O194 1s": 0.25, "In45 3d": 0.31, "O110 1s": 0.15, "O97 1s": 0.36}}], "agreement_of_the_functionals_on_the_changes": {"margin": 0.1, "all methods": {"on_each_atom's_sign": {"agree": 3, "disagree": 0}, "on_each_pair's_order": {"agree": 1, "disagree": 0, "too_close_to_tell": 2}}, "r²SCAN against HSE06": {"on_each_atom's_sign": {"agree": 3, "disagree": 0}, "on_each_pair's_order": {"agree": 1, "disagree": 0, "too_close_to_tell": 2}, "mean_difference": -0.03, "mean_absolute_difference_as_percent_of_the_mean_size": 4.3, "mean_absolute_difference_in_changes_between_atoms_as_percent_of_their_mean_size": null}, "PBEsol against HSE06": {"on_each_atom's_sign": {"agree": 3, "disagree": 0}, "on_each_pair's_order": {"agree": 1, "disagree": 0, "too_close_to_tell": 2}, "mean_difference": -0.0967, "mean_absolute_difference_as_percent_of_the_mean_size": 13.8, "mean_absolute_difference_in_changes_between_atoms_as_percent_of_their_mean_size": null}}, "median minutes for one hole on 32 CPUs, with each functional starting from the last one's orbitals": {"PBEsol": 2.9, "r²SCAN": 3.8, "HSE06": 22.6}, "run_times": ["single points of the ground state in VASP, in PBEsol, then r²SCAN, then HSE06, 2 runs (230 atoms): 2,470 to 2,770 s each on 32 vCPUs (AMD EPYC).", "single points with a core hole in VASP, in PBEsol, then r²SCAN, then HSE06, 19 runs (230 atoms): 1,158 to 2,596 s each on 32 vCPUs (AMD EPYC, Intel Xeon)."]}